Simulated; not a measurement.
{"material": "amorphous SiO₂/largely crystalline HfO₂ with an oxide layer of 50% La and 50% Y", "family": "dipole layers between amorphous silica and largely crystalline hafnia", "design": {"dopant": "Y", "codopant": "La", "share": 50}, "added_cations_1e14_per_cm2": {"La": 3.63, "Y": 3.63}, "method": "Learned potentials made this structure. NEP89 quenched the two films, and PET-MAD relaxed them, and then, with every mass set to 25 u, melted the middle of the stack at 5000 K, held it at 3200 K for 4.5 ps, cooled it to 1400 K in 9 ps and then to 100 K, and relaxed it. r²SCAN at 500 eV (PAW, Γ point, dipole correction) then relaxed it for up to 12 steps, towards 0.12 eV/Å. Atoms tagged 0 stayed where the potentials put them, and those tagged 2 moved as one body. The undoped stacks' and crystalline oxides' values were calculated beforehand in the DFT code, with the same PAW files. A threshold shift is the vacuum step of a blank, which is the same stack with a layer of HfO₂, less this stack's.", "check_against_measurements": "This method missed its check: for six elements, differences between mean shifts were 0.32 V off, where 0.25 was allowed and predicting no change gives 0.44. That supports a large change's direction, and not its size. The other quantities are unchecked. Measured with Y alone, in other stacks: −0.14 V for 0.1 nm of its oxide, and −0.22 V for 0.7 nm (Zheng et al., IEEE Transactions on Electron Devices, 2022).", "limits": "There is no silicon channel, gate metal or fixed charge, and the layer was put at the interface by hand. The potentials have no explicit long-range electrostatics. PET-MAD's energies favour large dipoles more than r²SCAN's do, so it probably exaggerates differences between layers. The slab's free faces can set its gap. The melt's height is fixed by an assumed volume for each oxide, which the added thickness mostly repeats.", "note": "This is one small glass. Its step scatters from glass to glass by 0.6 to 1.2 V, depending on the layer, so only the mean of many is a prediction. A state's shares are as the DFT code divides it among the atoms, and another division would give other shares.", "zero_of_the_shifts": "The blank only adds HfO₂ to HfO₂, which should shift nothing, yet its vacuum step lies 0.26 ± 0.05 V from that of the stack with no layer, for an unknown cause. So the zero of these shifts is unsure by about that much, and those from the blank were mostly more negative than the measured ones.", "threshold_shift_of_all_cells_V": {"mean": -0.47, "standard_error": 0.073, "cells": 127, "mean_from_the_stack_with_no_layer": -0.209}, "r2SCAN": {"vacuum_step_hafnia_less_silica_eV": -0.747, "slab_gap_eV": 4.153, "highest_filled_state_shares": {"Si": 0.0, "O": 0.94, "Hf": 0.04, "Y": 0.0, "La": 0.02}, "lowest_empty_state_shares": {"Si": 0.02, "O": 0.53, "Hf": 0.34, "Y": 0.03, "La": 0.08}, "threshold_shift_V": -0.104, "largest_force_left_eV_per_angstrom": 0.061, "dopants": {"La": {"effective_coordination_number": 5.57, "oxygen_bond_angstrom": 2.419, "share_of_its_oxygens_on_Si": 0.32, "share_of_its_oxygens_on_Hf": 0.68}, "Y": {"effective_coordination_number": 4.61, "oxygen_bond_angstrom": 2.245, "share_of_its_oxygens_on_Si": 0.5, "share_of_its_oxygens_on_Hf": 0.5}}, "Si_O_Si_bridges": 42, "oxygens_on_one_Si": 12, "O_O_bonds": 0}, "structure_from_the_learned_potentials": {"cell_angstrom": [10.5, 10.5, 29.0], "elements": "Si O Si O O O O O O Si O O O O Si Si O Si O Si O O O O Si O Si Si O O Si O O Si Si Si O O O Si O Si O O O Si Si Si Si O O O O O O O O O O O Si Si O O Si O O Si O O O O O O O Hf Hf O O Hf O O O Hf O O Hf O Hf O O Hf O Hf O O Hf Hf O O Hf O O Hf O O O O Hf Hf Hf O O O O O Hf O Hf O O O O O O O O Hf Hf O O O Hf Hf Hf O O O O O O Hf Hf O O Y O Y O La La O O O Y O Y O O O La O O La", "tags": "00010100001101010001111001111001111101100101001000011001000111011110001111212111112121212121211111221211212122221112212222211211122122121222122211111111111111111111", "positions_angstrom": [[9.522, 5.212, 6.255], [1.116, 10.161, 7.466], [8.882, 2.516, 6.249], [2.196, 9.19, 11.152], [2.77, 6.05, 5.423], [7.991, 2.745, 12.402], [8.828, 3.955, 5.472], [6.67, 3.954, 8.821], [2.35, 8.626, 5.541], [1.227, 9.735, 5.876], [10.28, 5.476, 11.908], [3.391, 0.15, 14.46], [7.623, 1.512, 5.982], [4.471, 8.328, 9.845], [9.323, 7.994, 6.195], [3.152, 4.55, 9.034], [2.025, 3.406, 5.16], [4.542, 7.228, 8.706], [2.175, 1.933, 7.211], [3.07, 10.475, 10.804], [8.274, 1.096, 10.409], [0.674, 1.431, 9.549], [2.329, 1.177, 11.615], [5.944, 7.46, 7.887], [6.15, 8.318, 6.507], [4.612, 10.223, 11.406], [0.684, 6.782, 16.634], [9.758, 7.797, 9.352], [2.984, 0.366, 9.229], [8.635, 5.38, 7.623], [1.447, 2.0, 5.754], [6.849, 9.466, 10.123], [5.936, 2.497, 10.828], [0.232, 4.496, 10.671], [6.357, 3.114, 12.314], [0.836, 1.638, 11.182], [1.71, 0.561, 5.033], [4.081, 3.221, 9.296], [6.2, 4.768, 12.447], [3.375, 7.465, 5.991], [9.518, 6.581, 5.413], [8.547, 1.261, 12.01], [7.717, 8.217, 6.087], [4.15, 5.808, 9.421], [3.365, 7.484, 7.617], [2.111, 4.739, 6.137], [1.403, 7.832, 11.449], [8.258, 4.146, 8.598], [6.875, 0.624, 7.148], [3.033, 4.495, 7.432], [9.944, 7.774, 7.701], [10.176, 0.934, 12.106], [0.644, 3.181, 11.524], [5.924, 9.937, 6.6], [8.842, 2.826, 7.846], [9.526, 9.36, 9.811], [4.935, 7.755, 5.536], [0.576, 4.932, 6.635], [10.242, 9.147, 5.507], [0.697, 7.387, 10.044], [8.19, 10.216, 9.586], [5.648, 2.738, 9.251], [5.98, 1.523, 8.14], [8.559, 7.0, 10.072], [5.548, 8.924, 10.866], [9.302, 4.276, 9.876], [0.371, 8.033, 12.699], [1.67, 0.915, 8.363], [10.326, 1.927, 5.877], [8.086, 10.448, 7.993], [1.66, 4.665, 9.762], [5.864, 7.859, 12.035], [6.533, 8.656, 17.979], [4.96, 10.324, 16.309], [1.518, 4.618, 23.962], [8.268, 9.937, 18.046], [8.524, 6.063, 22.432], [8.566, 8.702, 19.599], [8.382, 9.139, 16.229], [10.049, 7.341, 19.901], [8.42, 3.307, 19.443], [8.545, 0.886, 20.349], [6.767, 2.227, 21.956], [10.114, 2.034, 19.676], [1.512, 2.174, 23.9], [3.05, 4.015, 18.544], [3.267, 3.47, 23.539], [1.306, 6.415, 20.269], [6.768, 3.477, 23.543], [4.61, 3.209, 16.323], [5.022, 9.868, 23.959], [3.417, 2.437, 19.689], [10.265, 7.47, 21.941], [4.969, 10.035, 18.502], [6.766, 0.746, 18.308], [3.661, 1.195, 18.15], [5.85, 4.373, 17.58], [3.116, 9.017, 15.8], [6.772, 10.197, 22.146], [8.524, 9.875, 23.957], [6.862, 2.06, 19.888], [3.272, 4.941, 22.147], [9.996, 0.55, 18.194], [6.681, 7.402, 19.74], [10.268, 10.196, 22.135], [7.063, 6.085, 18.114], [3.266, 2.22, 21.951], [1.199, 7.947, 15.572], [5.022, 0.811, 22.437], [10.271, 8.724, 23.525], [1.519, 0.808, 22.424], [10.26, 2.224, 21.945], [3.524, 8.695, 17.716], [2.018, 2.79, 15.944], [8.6, 6.137, 20.269], [8.52, 2.182, 23.908], [5.022, 6.059, 22.436], [1.933, 0.148, 16.493], [3.273, 8.722, 23.529], [6.782, 7.475, 21.95], [3.275, 7.468, 21.946], [3.273, 10.193, 22.138], [5.016, 4.62, 23.967], [5.049, 8.646, 19.934], [5.481, 3.356, 19.273], [1.521, 7.427, 23.894], [5.004, 0.989, 20.294], [3.598, 1.445, 16.118], [0.483, 1.519, 16.608], [8.531, 7.431, 23.907], [6.77, 4.948, 22.153], [1.561, 1.599, 20.151], [8.519, 0.815, 22.43], [1.52, 6.054, 22.428], [2.997, 4.573, 16.456], [5.014, 2.177, 23.913], [0.048, 3.076, 17.955], [5.026, 7.428, 23.905], [8.521, 4.625, 23.964], [10.27, 4.942, 22.143], [5.258, 6.062, 20.282], [6.776, 8.725, 23.535], [10.267, 3.471, 23.535], [1.522, 9.868, 23.95], [9.837, 1.003, 15.206], [0.894, 6.06, 13.734], [2.012, 6.171, 17.302], [7.968, 6.351, 12.034], [2.47, 6.746, 12.098], [3.353, 6.851, 19.311], [5.563, 10.494, 13.773], [10.155, 7.099, 17.861], [8.077, 7.334, 13.955], [10.424, 5.639, 15.763], [9.043, 4.72, 17.801], [4.678, 5.792, 16.824], [4.339, 6.34, 13.15], [2.851, 5.35, 14.517], [4.512, 7.942, 14.688], [5.573, 2.217, 13.399], [6.756, 7.388, 16.019], [7.864, 0.105, 12.911], [7.486, 4.024, 16.604], [9.587, 9.455, 14.213]]}, "structure_after_r2SCAN": {"cell_angstrom": [10.5, 10.5, 29.0], "elements": "Si O Si O O O O O O Si O O O O Si Si O Si O Si O O O O Si O Si Si O O Si O O Si Si Si O O O Si O Si O O O Si Si Si Si O O O O O O O O O O O Si Si O O Si O O Si O O O O O O O Hf Hf O O Hf O O O Hf O O Hf O Hf O O Hf O Hf O O Hf Hf O O Hf O O Hf O O O O Hf Hf Hf O O O O O Hf O Hf O O O O O O O O Hf Hf O O O Hf Hf Hf O O O O O O Hf Hf O O Y O Y O La La O O O Y O Y O O O La O O La", "tags": "00010100001101010001111001111001111101100101001000011001000111011110001111212111112121212121211111221211212122221112212222211211122122121222122211111111111111111111", "positions_angstrom": [[9.522, 5.212, 6.255], [1.116, 10.161, 7.466], [8.882, 2.516, 6.249], [2.285, 9.297, 11.2], [2.77, 6.05, 5.423], [8.079, 2.746, 12.385], [8.828, 3.955, 5.472], [6.67, 3.954, 8.821], [2.35, 8.626, 5.541], [1.227, 9.735, 5.876], [10.377, 5.511, 11.797], [3.817, 0.087, 14.162], [7.623, 1.512, 5.982], [4.46, 8.38, 9.778], [9.323, 7.994, 6.195], [3.196, 4.548, 9.02], [2.025, 3.406, 5.16], [4.542, 7.228, 8.706], [2.175, 1.933, 7.211], [3.173, 10.548, 10.768], [8.353, 1.144, 10.368], [0.723, 1.515, 9.528], [2.48, 1.296, 11.547], [5.944, 7.46, 7.887], [6.15, 8.318, 6.507], [4.733, 10.297, 11.257], [1.245, 6.881, 16.346], [9.873, 7.856, 9.341], [3.002, 0.367, 9.184], [8.635, 5.38, 7.623], [1.447, 2.0, 5.754], [6.928, 9.499, 10.045], [5.975, 2.48, 10.855], [0.284, 4.508, 10.591], [6.422, 3.049, 12.369], [0.98, 1.727, 11.142], [1.71, 0.561, 5.033], [4.11, 3.223, 9.312], [6.29, 4.709, 12.446], [3.375, 7.465, 5.991], [9.518, 6.581, 5.413], [8.699, 1.306, 11.954], [7.717, 8.217, 6.087], [4.203, 5.801, 9.41], [3.365, 7.484, 7.617], [2.111, 4.739, 6.137], [1.603, 7.855, 11.349], [8.258, 4.146, 8.598], [6.875, 0.624, 7.148], [3.033, 4.495, 7.432], [9.944, 7.774, 7.701], [10.323, 1.001, 12.011], [0.767, 3.261, 11.503], [5.924, 9.937, 6.6], [8.842, 2.826, 7.846], [9.624, 9.417, 9.792], [4.935, 7.755, 5.536], [0.576, 4.932, 6.635], [10.242, 9.147, 5.507], [0.862, 7.488, 9.939], [8.276, 10.253, 9.569], [5.675, 2.724, 9.28], [5.98, 1.523, 8.14], [8.702, 7.029, 10.047], [5.6, 8.973, 10.722], [9.322, 4.259, 9.865], [0.578, 7.929, 12.603], [1.67, 0.915, 8.363], [10.326, 1.927, 5.877], [8.086, 10.448, 7.993], [1.69, 4.693, 9.689], [5.956, 7.923, 11.875], [7.19, 8.802, 17.727], [5.58, 10.354, 15.941], [2.231, 4.632, 23.594], [8.946, 10.033, 17.796], [9.236, 6.077, 22.064], [9.218, 8.761, 19.336], [9.02, 9.228, 15.991], [10.734, 7.43, 19.575], [9.157, 3.379, 19.248], [9.233, 0.908, 19.964], [7.48, 2.241, 21.588], [10.824, 2.084, 19.337], [2.225, 2.188, 23.531], [3.711, 4.138, 18.257], [3.98, 3.484, 23.17], [1.981, 6.446, 19.911], [7.481, 3.491, 23.174], [5.25, 3.372, 16.015], [5.734, 9.882, 23.591], [4.122, 2.495, 19.326], [10.978, 7.484, 21.573], [5.622, 10.142, 18.182], [7.45, 0.858, 17.943], [4.431, 1.371, 17.727], [6.462, 4.457, 17.309], [3.525, 9.102, 15.598], [7.484, 10.211, 21.777], [9.237, 9.889, 23.588], [7.574, 2.144, 19.524], [3.984, 4.955, 21.779], [10.682, 0.638, 17.839], [7.348, 7.505, 19.423], [10.981, 10.21, 21.767], [7.676, 6.189, 17.762], [3.979, 2.234, 21.583], [1.668, 8.082, 15.303], [5.734, 0.825, 22.068], [10.984, 8.738, 23.157], [2.232, 0.822, 22.056], [10.973, 2.238, 21.577], [4.134, 8.823, 17.479], [2.712, 2.87, 15.605], [9.321, 6.167, 19.879], [9.232, 2.196, 23.54], [5.734, 6.073, 22.067], [2.612, 0.306, 16.286], [3.986, 8.736, 23.161], [7.494, 7.489, 21.582], [3.988, 7.482, 21.578], [3.986, 10.207, 21.77], [5.728, 4.634, 23.599], [5.721, 8.734, 19.636], [6.146, 3.432, 18.995], [2.234, 7.441, 23.526], [5.695, 1.033, 19.925], [4.327, 1.568, 15.641], [1.17, 1.658, 16.297], [9.244, 7.445, 23.539], [7.483, 4.962, 21.785], [2.28, 1.619, 19.775], [9.232, 0.829, 22.062], [2.233, 6.068, 22.06], [3.602, 4.652, 16.21], [5.727, 2.191, 23.544], [0.728, 3.197, 17.658], [5.739, 7.442, 23.537], [9.234, 4.639, 23.595], [10.983, 4.955, 21.774], [5.955, 6.116, 19.92], [7.489, 8.739, 23.167], [10.98, 3.485, 23.166], [2.235, 9.882, 23.581], [10.57, 1.132, 14.863], [1.221, 5.949, 13.516], [2.616, 6.31, 16.956], [8.171, 6.265, 11.966], [2.704, 6.763, 11.887], [4.021, 6.937, 18.994], [5.945, 10.136, 13.555], [10.765, 7.246, 17.571], [8.206, 7.373, 13.744], [10.921, 5.719, 15.553], [9.648, 4.828, 17.619], [5.28, 5.901, 16.496], [4.619, 6.36, 12.982], [3.207, 5.369, 14.276], [4.885, 7.986, 14.47], [5.699, 2.107, 13.466], [7.121, 7.529, 15.801], [8.149, 0.099, 12.854], [8.124, 3.926, 16.514], [10.068, 9.584, 14.024]]}, "run_times": ["melt and quench of 2 cells with the learned potential PET-MAD, 64 runs (164 atoms): 2,555 to 6,030 s each on 4 vCPUs (AMD EPYC, Intel Xeon).", "r²SCAN relaxation, 128 runs (164 atoms): 91 to 1,056 s each on 16 vCPUs (AMD EPYC, Intel Xeon).", "HSE06 single point, 4 runs (164 atoms): 394 to 1,043 s each on 16 vCPUs (AMD EPYC, Intel Xeon)."]}